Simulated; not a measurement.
{"formula": "TaMoO4", "space_group": "I4_1md", "property": "relaxed structure and formation energy", "method": {"name": "r²SCAN+U (U = 2.7 eV on Mo)", "program": "our DFT code", "known_error": "On oxides and halides with a U in our tests, it missed measured formation enthalpies by 0.03 eV per atom and volumes by 1% on average. Its competing phases and elements may have used any of our builds. Put on one zero, their energies agreed within 0.13 meV per atom in nine of ten, but about one magnetic run in fifty ended in another state."}, "notes": ["A learned potential took the relaxation's first steps, and DFT finished it. No distortion of lower symmetry was looked for, except any that an order of spins or orbitals brings, so the crystal may be unstable against one.", "The values with spin–orbit coupling rest on a further run, with no atom moved and the spins started along c. All the others leave it out.", "The hull is built from a list of measured and predicted phases of these elements, in the same method. Most of those were relaxed by a learned potential and then loosely by DFT, which in a few left the potential's cell as it was.", "The energies of the metals with a U, and of O₂, F₂ and Cl₂, each have a shift that is fitted to measured formation enthalpies.", "A label such as O1 counts that element's sites, in the structure's order.", "The formation energy is relative to bcc Ta, Mo's fitted energy and O₂'s fitted energy.", "In r²SCAN+U, our DFT code puts Mo₂O₃, of which our lists have no measured sample, 0.2 eV per Mo below a mixture of Mo and MoO₂, with the metal at its fitted energy. VASP, whose U acts on other orbitals, puts it 0.1 eV above. So the energy of a reaction in which trivalent Mo changes its valence is unsure by a few tenths of an eV per Mo, which can bear on the energy above the hull. The U also works against Mo–Mo bonds, and removes the pairs of MoO₂'s measured structure.", "The gap in r²SCAN+U may be too narrow, but a U on Mo or W can also open a gap in a crystal that is really a metal.", "r²SCAN+U can choose the wrong magnetic order, or give one to a crystal that really has none.", "A U can give moments to a compound with one d electron that really has none, as it does the metal SrVO₃, and VO₂, whose ions really pair."], "caution": "Some of these results are doubtful; see the notes after them.", "structure": {"cell": {"a": 6.888, "c": 5.902}, "sites": [["Ta", "4a", 0, 0, 0], ["Mo", "4a", 0, 0, 0.4732], ["O", "8b", 0, 0.2853, 0.47], ["O", "8b", 0, 0.2933, 0.9969]], "relaxed_in": "r²SCAN+U (U = 2.7 eV on Mo)", "before_relaxation": {"source": "a guess, made by putting other elements into another crystal's structure, and relaxing or resizing it with learned potentials", "space_group": "I4_1md", "cell": {"a": 6.866, "c": 5.783}, "sites": [["Ta", "4a", 0, 0, 0], ["Mo", "4a", 0, 0, 0.4589], ["O", "8b", 0, 0.2795, 0.4863], ["O", "8b", 0, 0.296, 0.9925]]}}, "values": {"formation_energy_eV_per_atom": -2.52, "energy_above_hull_meV_per_atom": 205, "band_gap_eV": 0.62, "gap_is_direct": false, "least_direct_gap_eV": 1.24, "density_g_per_cm3": 8.09, "volume_Å3_per_atom": 11.67, "magnetic_order": "ferromagnetic", "kind_of_order_is_decided_in_this_method": true, "net_moment_μB_per_formula_unit": 1.0, "formation_energy_with_spin_orbit_eV_per_atom": -2.517, "band_gap_with_spin_orbit_eV": 0.62, "dimensions_of_bonding": 3, "is_polar": true, "nearest_neighbours_Å": {"Mo–O": 1.96, "Ta–O": 1.97}, "neighbours": {"Ta": "6 O (2 at 1.97, 2 at 2.02 and 2 at 2.06 Å) [TaO₆ octahedron, angles 87 to 97°]", "Mo": "6 O (2 at 1.96, 2 at 2.10 and 2 at 2.15 Å) [MoO₆ octahedron, angles 83 to 94°]", "O1": "2 Mo at 1.96 and 2.10 Å and 1 Ta at 1.97 Å", "O2": "2 Ta at 2.02 and 2.06 Å and 1 Mo at 2.15 Å"}, "shortest_distances_of_other_pairs_Å": {"Ta–Mo": 2.79, "Ta–Ta": 3.75, "Mo–Mo": 3.75}, "lowest_mixture_of_other_formulas": [{"formula": "Ta2O5", "space_group": "C2/c", "share_of_atoms": 0.583, "formation_energy_eV_per_atom": -3.196, "structure_is_by_analogy": true}, {"formula": "Mo2O3", "space_group": "R-3c", "share_of_atoms": 0.417, "formation_energy_eV_per_atom": -1.926, "structure_is_by_analogy": true}], "energy_above_that_mixture_meV_per_atom": 147}, "notes_on_the_results": {"notes": ["Through its 6 O, Ta shares edges with 2 Mo, and corners with 4 Ta (Ta–O–Ta 133°) and 4 Mo. Through its 6 O, Mo shares edges with 2 Ta, and corners with 4 Ta and 4 Mo (Mo–O–Mo 134°).", "The crystal lies 205 meV per atom above another structure of this formula, one from our own calculations in space group P-42_1m. That structure has a formation energy of −2.725 eV per atom and 12.0 Å³ per atom, and is listed with 12 atoms in its primitive cell. On its own mesh of k-points, that structure's gap is 2.3 eV in r²SCAN+U (a full calculation may find another magnetic order, and a gap that differs by about 1 eV).", "The relaxed crystal is itself among the listed phases, one built by analogy with a form of CrTaO₄.", "The gap depends on the magnetic order: on the k-points of the final runs in r²SCAN+U, an order with opposed spins at +5.3 meV per Mo has a gap about 0.4 eV wider than the given order's.", "Occupations of the d shells' natural orbitals, out of 1 for each spin, with U = 2.7 eV on Mo: Mo, majority 0.93, 0.87, 0.33, 0.29, 0.23 and minority 0.82, 0.32, 0.25, 0.16, 0.13.", "The electrons with a U may settle in several states, and this is the lowest that a search found in this cell.", "The band gap runs from the top of the valence bands at the zone-boundary point k = (0.5, 0, 0.5) in the minority spin to the bottom of the conduction bands at Γ in the other. The least direct gap within one spin lies at the zone-boundary point k = (0.5, 0, 0.5). Here k is in the reciprocal axes of the conventional cell."]}, "run_times": {"relaxation_and_ground_state": ["The learned potential PET-MAD, first guess at the structure, which DFT may not use (12 atoms): 12 s on 4 vCPUs (AMD EPYC).", "Our DFT code, r²SCAN+U single point, 15 runs (12 atoms): from 9 s (5×5×5 k-mesh, light settings) to 28 s (4×4×4 k-mesh, spin-polarised) on 4 vCPUs (AMD EPYC), summing to 3.8 min.", "Our DFT code, r²SCAN+U single point, 6 runs (spin-polarised): from 18 s (24 atoms, 72 k-points, light settings) to 41 s (48 atoms, 36 k-points, light settings) on 16 vCPUs (AMD EPYC), summing to 3.0 min.", "Our DFT code, r²SCAN+U search for the lowest filling of the orbitals, 2 runs (12 atoms, 3×3×3 k-mesh, spin-polarised, light settings): 9 s to 1.9 min each on 4 vCPUs (AMD EPYC).", "Our DFT code, r²SCAN+U relaxation (12 atoms, 5×5×5 k-mesh, spin-polarised, 8 steps): 16 s on 16 vCPUs (AMD EPYC).", "Our DFT code, r²SCAN+U single point with band energies (12 atoms, 256 k-points, bands at 84 k-points, spin-polarised): 17 s on 16 vCPUs (AMD EPYC).", "Our DFT code, r²SCAN+U single point with band energies, 2 runs (12 atoms, spin-polarised): 15 s (5×5×5 k-mesh, bands at 14 k-points) and 24 s (256 k-points, bands at 19 k-points) on 4 vCPUs (AMD EPYC).", "Our DFT code, r²SCAN+U+SOC single point with band energies (12 atoms, 5×5×5 k-mesh, bands at 14 k-points): 27 s on 16 vCPUs (AMD EPYC).", "Together these used 91 vCPU-minutes."]}}